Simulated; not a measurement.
{"formula": "ZnSbO2Cl", "space_group": "P2_1/m", "property": "refractive index and optical absorption", "method": {"name": "r²SCAN+rVV10 by independent particles, moved to HSE06's gap, without excitons, local fields, phonons or spin–orbit coupling", "program": "dft", "known_error": "In our tests on 54 crystals with direct gaps over 1.2 eV, it missed the refractive index measured below the gap by 3% on average, while Abbe numbers were about a quarter too high, and absorption near the edge was often only half the measured."}, "notes": ["Local fields would lower the index and the absorption most for light polarised perpendicular to its layers. In our tests on four layered semiconductors, that index less the one within the layers was 0.2 to 0.6 too high, so a large birefringence may be half the real one, and a small one many times too small or of the wrong sign. If p, d or f levels of Sb form a band edge, spin–orbit coupling mixes them, which can shrink the spread between polarisations.", "The onsets share the error of HSE06's gap. In our tests on 31 oxides and halides of Zn, Cd, Ga, In, Ge, Sn or Sb, HSE06's gap was nearly always narrower than the measured one, by 0.55 eV on average.", "The remaining notes are on the crystal's structure and ground state.", "The gap in r²SCAN+rVV10 is typically 20 to 30% too narrow, by our tests."], "structure": {"cell": {"a": 5.726, "b": 3.95, "c": 7.18, "beta": 83.29}, "sites": [["Zn", "2e", 0.1276, 0.25, 0.1093], ["Sb", "2e", 0.2001, 0.25, 0.6034], ["O", "2e", 0.0052, 0.25, 0.8564], ["O", "2e", 0.9536, 0.25, 0.4031], ["Cl", "2e", 0.5005, 0.25, 0.182]], "relaxed_in": "r²SCAN+rVV10", "starting_structure": "a calculated one, made by putting other elements into a structure from the Materials Project or the Crystallography Open Database and relaxing it with the learned potential PET-OMat"}, "values": {"refractive_index_at_long_wavelengths": 2.1, "electronic_permittivity": 4.41, "refractive_index_at_589_nm": 2.16, "refractive_index_at_589_nm_by_polarisation": {"at 30° from a": 2.09, "along b": 2.18, "at 24° from c": 2.22}, "birefringence_at_long_wavelengths": 0.116, "birefringence_at_589_nm": 0.129, "abbe_number": 25, "onset_of_direct_absorption_at_1_per_μm_eV": 4.3, "onset_above_band_gap_eV": 0.4, "onset_of_direct_absorption_at_10_per_μm_eV": 4.81, "direct_absorption_at_589_nm_per_μm": 0, "efficiency_of_an_ideal_solar_cell_0.5_μm_thick_by_direct_absorption_percent": 0.0}, "ground_state": {"method": "r²SCAN+rVV10", "program": "dft", "energy_above_hull_meV_per_atom": 14, "magnetic_order": "none"}, "notes_on_the_results": {"notes": ["Every transition is moved up by 0.72 eV, which makes the least direct gap 4.25 eV, as in HSE06. The band gap in HSE06 is 3.90 eV, and without phonons nothing is absorbed between the two.", "The transition across r²SCAN+rVV10's least direct gap, at Γ, is allowed: its Kane energy 2|p|²/m is 1.10 eV, as a mean over polarisations.", "Some polarisation reaches 1 per μm at 4.25 eV, and at 4.59 eV all of them do, a spread of 0.34 eV. The first polarisation lies at 33° from a and the last along b, 90° apart.", "Up to 11 eV, the mean ε₂, smoothed by 0.1 eV, has a peak of 6.5 at 7.3 eV."]}, "run_times": {"this_property": ["HSE06 single point with band energies (10 atoms, 36 k-points, bands at 4 k-points): 12 s on 16 vCPUs (AMD EPYC).", "r²SCAN+rVV10 single point with independent-particle optics (10 atoms, 100 k-points, 50-point k-mesh for the optics, 80 bands, k·p interpolation between the k-points): 20 s on 4 vCPUs (AMD EPYC).", "r²SCAN+rVV10 single point with independent-particle optics (10 atoms, 100 k-points, 1 k-point for the optics, 19 empty bands): 14 s on 4 vCPUs (AMD EPYC).", "Together these used 5.5 vCPU-minutes."]}}